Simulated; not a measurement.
{"formula": "Y3Cu4Ag2", "space_group": "C2/m", "property": "orbital make-up of the electronic states", "method": {"name": "r²SCAN, with Löwdin's projections of the states", "program": "our DFT code", "known_error": "In our tests on 61 crystals, our DFT code and VASP agreed within 0.05 eV on a centre and 1 point on a share nine times in ten, but another choice of orbitals often changes a share by 10 to 60% of itself, and typically moves a centre by 0.1 eV, or by 0.3 for an early metal's d and 0.7 for a metal's p."}, "notes": ["Our DFT code projects the states on free atoms' orbitals, made orthogonal by Löwdin's method, and our own script averages over energy, so counts and shares are approximate.", "A shell's centre is the mean energy of the middle 80% of its filled states, over all its element's atoms, and its marks are the means around their 10% and 90% points. Its count includes its share of the bonds, so a formally empty shell has one too.", "Energies are from the Fermi level, and states are counted down to −12 eV, or −17 for Y 4d. A shell may have gaps between its marks, so its centre is a mean and needn't be a level. Weight in a distant band can pull a mark far out, and the centre too.", "Densities of states are of both spins, and are converged to about 5%, except beside narrow peaks and in dips. Those at the Fermi level are averaged over about 0.1 eV, so beside a steep edge they take in its tail.", "The rest of the states lies in shells that aren't named, such as most elements' outer s, or in no orbital, as between the atoms. Most metals' empty p shells aren't projected on, so their neighbours' counts and shares take in part of that weight.", "The d shell of Y is wide enough to take in part of the neighbours' states, so its weight in the filled states and at the Fermi level can be too high."], "structure": {"cell": {"a": 10.548, "b": 4.295, "c": 8.404, "beta": 113.29}, "sites": [["Y", "2a", 0, 0, 0], ["Y", "4i", 0.3494, 0, 0.3156], ["Cu", "4i", 0.0687, 0, 0.4122], ["Cu", "4i", 0.2705, 0, 0.947], ["Ag", "4i", 0.3619, 0, 0.7018]], "relaxed_in": "r²SCAN", "starting_structure": "a calculated one from the Alexandria database"}, "values": {"filled_shells": {"Y 4d": {"electrons_per_atom": 2.2, "centre_eV": -2.22, "lower_mark_eV": -5.2, "upper_mark_eV": -0.2}, "Cu 3d": {"electrons_per_atom": 9.7, "centre_eV": -3.09, "lower_mark_eV": -3.9, "upper_mark_eV": -2.4}, "Ag 4d": {"electrons_per_atom": 9.8, "centre_eV": -5.47, "lower_mark_eV": -5.9, "upper_mark_eV": -4.2}}, "states_at_the_fermi_level_per_eV_per_atom": 0.59, "mean_states_per_eV_per_atom_in_ranges_from_the_fermi_level": {"−1.5 to 0 eV": 0.43, "−0.3 to 0 eV": 0.66, "0 to 0.3 eV": 0.57, "0 to 1.5 eV": 0.73}, "shares_at_the_fermi_level_percent": {"Y 4d": 57, "Cu 3d": 6, "Ag 4d": 2, "the rest": 36}, "states_at_the_fermi_level_per_eV_per_atom_of_its_element": {"Y 4d": 0.99, "Cu 3d": 0.075, "Ag 4d": 0.041}}, "ground_state": {"method": "r²SCAN", "program": "our DFT code", "energy_above_hull_meV_per_atom": 46, "magnetic_order": "none"}, "notes_on_the_results": {"notes": ["Within 1.5 eV of the Fermi level the density of states, per eV and atom and averaged over about 0.1 eV, is highest (0.93) at +1.00 eV. Within 1.5 eV of the Fermi level it is lowest (0.32) at −0.75 eV."]}, "run_times": {"this_property": ["Our DFT code, r²SCAN single point with density of states (9 atoms, 10×10×10 k-mesh, 18×18×18 k-mesh for the density of states): 2.1 min on 16 vCPUs (AMD EPYC)."]}}